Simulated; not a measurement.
{"material": "amorphous SiO₂/largely crystalline HfO₂ with an oxide layer of 75% Ge and 25% Ce", "family": "dipole layers between amorphous silica and largely crystalline hafnia", "design": {"dopant": "Ge", "codopant": "Ce", "share": 25}, "added_cations_1e14_per_cm2": {"Ce": 1.81, "Ge": 5.44}, "method": "Learned potentials made this structure. NEP89 quenched the two films, and PET-MAD relaxed them, and then, with every mass set to 25 u, melted the middle of the stack at 5000 K, held it at 3200 K for 4.5 ps, cooled it to 1400 K in 9 ps and then to 100 K, and relaxed it. r²SCAN at 500 eV (PAW, Γ point, dipole correction) then relaxed it for up to 12 steps, towards 0.12 eV/Å. Atoms tagged 0 stayed where the potentials put them, and those tagged 2 moved as one body. The undoped stacks' and crystalline oxides' values were calculated beforehand in the DFT code, with the same PAW files. A threshold shift is the vacuum step of a blank, which is the same stack with a layer of HfO₂, less this stack's.", "check_against_measurements": "This method missed its check: for six elements, differences between mean shifts were 0.32 V off, where 0.25 was allowed and predicting no change gives 0.44. That supports a large change's direction, and not its size. The other quantities are unchecked. No measured shift was compared for Ce. No measured shift was compared for Ge.", "limits": "There is no silicon channel, gate metal or fixed charge, and the layer was put at the interface by hand. The potentials have no explicit long-range electrostatics. PET-MAD's energies favour large dipoles more than r²SCAN's do, so it probably exaggerates differences between layers. The slab's free faces can set its gap. The melt's height is fixed by an assumed volume for each oxide, which the added thickness mostly repeats.", "note": "This is one small glass. Its step scatters from glass to glass by 0.6 to 1.2 V, depending on the layer, so only the mean of many is a prediction. A state's shares are as the DFT code divides it among the atoms, and another division would give other shares.", "zero_of_the_shifts": "The blank only adds HfO₂ to HfO₂, which should shift nothing, yet its vacuum step lies 0.26 ± 0.05 V from that of the stack with no layer, for an unknown cause. So the zero of these shifts is unsure by about that much, and those from the blank were mostly more negative than the measured ones.", "threshold_shift_of_all_cells_V": {"mean": -0.281, "standard_error": 0.07, "cells": 121, "mean_from_the_stack_with_no_layer": -0.006}, "r2SCAN": {"vacuum_step_hafnia_less_silica_eV": 0.047, "slab_gap_eV": 0.475, "highest_filled_state_shares": {"Si": 0.0, "O": 0.95, "Hf": 0.05, "Ge": 0.0, "Ce": 0.0}, "lowest_empty_state_shares": {"Si": 0.0, "O": 0.03, "Hf": 0.0, "Ge": 0.0, "Ce": 0.96}, "threshold_shift_V": -1.964, "largest_force_left_eV_per_angstrom": 0.097, "dopants": {"Ce": {"effective_coordination_number": 3.93, "oxygen_bond_angstrom": 2.159, "share_of_its_oxygens_on_Si": 0.56, "share_of_its_oxygens_on_Hf": 0.33}, "Ge": {"effective_coordination_number": 4.19, "oxygen_bond_angstrom": 1.783, "share_of_its_oxygens_on_Si": 0.18, "share_of_its_oxygens_on_Hf": 0.68}}, "Si_O_Si_bridges": 43, "oxygens_on_one_Si": 10, "O_O_bonds": 0}, "structure_from_the_learned_potentials": {"cell_angstrom": [10.5, 10.5, 29.0], "elements": "Si Si O O Si O Si O O O O O Si O O O Si O O O O Si O O Si O O O O O Si O O O O O O Si O O Si O O O Si O O O O O O Si O Si O O O Si O Si Si O Si Si Si Si Si O Si O Si O O O O Hf O Hf O O Hf O O Hf Hf Hf O Hf Hf O Hf O O O O O O O O Hf Hf O O O Hf Hf O Hf O O O O O Hf O O Hf Hf O O O Hf O O O O O Hf O O O Hf Hf O O O O Hf Hf Hf O O O O O Ge O Ce Ge O O Ge O Ce O O O Ge Ge Ge O O O O O O O O", "tags": "111011001010100101001111001110011000111011100111001000000111101000000110222122221111121121111222212122212212221121122211112111211122212211212121111111111111111111111111", "positions_angstrom": [[9.983, 8.241, 11.364], [1.089, 5.938, 12.568], [9.582, 7.798, 9.853], [8.092, 8.083, 7.659], [0.148, 2.631, 8.959], [8.581, 8.606, 12.174], [3.524, 4.917, 7.684], [3.116, 3.634, 6.74], [3.292, 0.776, 10.607], [4.098, 6.416, 5.193], [4.118, 4.674, 11.812], [0.769, 2.7, 5.764], [1.599, 9.807, 12.949], [2.774, 8.664, 6.163], [2.64, 6.227, 7.326], [7.672, 1.908, 9.565], [5.498, 5.743, 5.825], [0.1, 3.934, 9.94], [1.29, 6.825, 5.237], [4.812, 10.078, 5.757], [5.361, 7.935, 12.372], [3.447, 5.593, 10.62], [10.361, 6.945, 12.227], [5.42, 2.499, 12.256], [6.309, 0.128, 5.951], [5.06, 5.32, 7.331], [0.547, 3.863, 16.016], [5.23, 9.42, 10.124], [3.318, 4.668, 9.282], [6.863, 2.955, 7.394], [2.055, 2.389, 6.72], [5.168, 1.564, 9.185], [3.209, 9.531, 12.618], [10.346, 6.828, 7.578], [1.585, 2.335, 8.278], [8.13, 5.674, 8.672], [9.398, 5.66, 14.339], [8.718, 1.581, 10.721], [6.354, 4.722, 13.389], [6.619, 6.899, 5.769], [9.804, 4.147, 11.342], [10.112, 1.379, 9.869], [8.672, 5.353, 11.229], [3.594, 10.123, 8.192], [2.75, 7.057, 5.932], [8.948, 2.839, 11.713], [6.366, 4.498, 10.626], [6.805, 7.113, 10.426], [6.418, 1.572, 5.192], [9.166, 7.465, 5.337], [1.195, 9.184, 14.38], [3.431, 10.082, 6.585], [10.021, 4.987, 5.826], [7.791, 7.989, 6.052], [2.642, 0.963, 6.222], [6.151, 4.342, 5.218], [6.517, 0.387, 7.536], [5.39, 7.924, 10.753], [0.652, 9.319, 11.653], [4.33, 0.192, 9.521], [5.636, 4.063, 12.045], [9.66, 3.036, 7.747], [7.433, 5.626, 10.174], [9.029, 7.041, 8.498], [10.364, 6.546, 5.967], [6.956, 3.012, 5.761], [6.589, 1.735, 8.421], [8.534, 3.008, 5.364], [9.867, 3.431, 6.172], [0.442, 4.435, 12.439], [8.095, 10.02, 12.956], [7.341, 9.453, 5.498], [6.022, 7.403, 23.802], [8.414, 9.152, 21.795], [3.215, 0.402, 23.75], [9.52, 2.32, 16.032], [5.693, 2.152, 21.991], [9.831, 0.398, 22.28], [6.022, 0.403, 23.802], [3.165, 9.153, 21.793], [9.9, 9.448, 15.711], [4.417, 9.902, 19.51], [1.542, 4.721, 18.738], [2.448, 3.885, 16.926], [7.758, 7.202, 17.216], [7.166, 9.152, 23.38], [6.214, 8.907, 17.124], [8.601, 2.199, 19.648], [4.58, 7.402, 22.276], [9.012, 8.829, 17.671], [2.644, 8.789, 19.764], [9.143, 2.707, 17.798], [6.836, 2.887, 19.44], [5.693, 5.652, 21.99], [3.164, 2.153, 21.793], [0.773, 0.399, 23.806], [3.164, 5.655, 21.793], [3.958, 4.866, 17.855], [8.463, 3.903, 23.754], [8.628, 9.208, 19.637], [1.918, 5.649, 23.38], [6.022, 3.903, 23.804], [0.443, 9.151, 21.992], [2.984, 10.366, 16.453], [7.167, 5.651, 23.381], [1.918, 2.15, 23.38], [9.559, 6.033, 17.504], [7.167, 2.151, 23.381], [0.772, 3.9, 23.808], [3.213, 3.902, 23.749], [5.835, 3.657, 16.42], [4.363, 7.338, 20.067], [8.414, 2.153, 21.796], [3.201, 5.582, 19.617], [1.668, 7.039, 19.789], [3.214, 7.402, 23.752], [9.83, 7.4, 22.281], [4.581, 3.903, 22.276], [0.371, 0.705, 16.419], [9.673, 3.974, 20.132], [8.28, 0.497, 16.179], [0.32, 5.938, 15.746], [0.442, 5.65, 21.994], [4.281, 8.253, 14.878], [3.622, 8.061, 17.866], [6.83, 5.787, 18.242], [0.442, 2.15, 21.996], [5.812, 4.167, 18.421], [4.544, 4.189, 20.154], [1.447, 9.988, 18.777], [0.774, 7.4, 23.805], [1.919, 9.149, 23.38], [9.83, 3.9, 22.281], [7.005, 6.026, 15.552], [8.463, 7.402, 23.755], [8.463, 0.401, 23.753], [6.916, 8.128, 19.34], [10.377, 5.712, 19.362], [4.582, 0.404, 22.278], [2.727, 7.937, 16.052], [5.692, 9.153, 21.99], [9.601, 0.423, 20.187], [8.414, 5.654, 21.796], [0.697, 7.927, 16.367], [8.173, 3.276, 14.957], [4.157, 1.07, 15.798], [8.528, 7.996, 15.31], [3.382, 1.738, 12.465], [6.794, 4.296, 15.175], [1.527, 0.954, 12.974], [4.521, 0.504, 14.164], [4.811, 9.225, 13.542], [6.661, 9.675, 13.624], [7.938, 6.771, 13.606], [9.284, 10.383, 13.957], [2.248, 2.188, 17.994], [2.076, 6.095, 11.288], [6.93, 0.089, 17.21], [5.268, 8.533, 18.799], [1.753, 0.629, 17.526], [9.621, 7.458, 20.124], [7.479, 0.35, 18.848], [2.31, 5.947, 16.315], [8.086, 0.446, 11.632], [4.259, 6.918, 10.179], [5.512, 1.074, 16.877], [1.578, 6.242, 14.031], [3.343, 2.591, 15.503]]}, "structure_after_r2SCAN": {"cell_angstrom": [10.5, 10.5, 29.0], "elements": "Si Si O O Si O Si O O O O O Si O O O Si O O O O Si O O Si O O O O O Si O O O O O O Si O O Si O O O Si O O O O O O Si O Si O O O Si O Si Si O Si Si Si Si Si O Si O Si O O O O Hf O Hf O O Hf O O Hf Hf Hf O Hf Hf O Hf O O O O O O O O Hf Hf O O O Hf Hf O Hf O O O O O Hf O O Hf Hf O O O Hf O O O O O Hf O O O Hf Hf O O O O Hf Hf Hf O O O O O Ge O Ce Ge O O Ge O Ce O O O Ge Ge Ge O O O O O O O O", "tags": "111011001010100101001111001110011000111011100111001000000111101000000110222122221111121121111222212122212212221121122211112111211122212211212121111111111111111111111111", "positions_angstrom": [[9.982, 8.185, 11.346], [1.134, 5.925, 12.514], [9.576, 7.776, 9.838], [8.092, 8.083, 7.659], [0.143, 2.607, 8.953], [8.588, 8.53, 12.143], [3.524, 4.917, 7.684], [3.116, 3.634, 6.74], [3.315, 0.717, 10.642], [4.098, 6.416, 5.193], [4.168, 4.747, 11.74], [0.769, 2.7, 5.764], [1.548, 9.675, 12.917], [2.774, 8.664, 6.163], [2.64, 6.227, 7.326], [7.671, 1.885, 9.571], [5.498, 5.743, 5.825], [0.099, 3.904, 9.932], [1.29, 6.825, 5.237], [4.812, 10.078, 5.757], [5.276, 7.809, 12.262], [3.459, 5.617, 10.554], [10.375, 6.887, 12.187], [5.294, 2.422, 12.105], [6.309, 0.128, 5.951], [5.06, 5.32, 7.331], [0.42, 3.456, 15.791], [5.27, 9.402, 10.076], [3.295, 4.64, 9.262], [6.863, 2.955, 7.394], [2.055, 2.389, 6.72], [5.158, 1.563, 9.167], [3.162, 9.448, 12.599], [10.346, 6.828, 7.578], [1.585, 2.335, 8.278], [8.13, 5.674, 8.672], [9.339, 5.461, 14.131], [8.725, 1.53, 10.72], [6.384, 4.549, 13.212], [6.619, 6.899, 5.769], [9.823, 4.107, 11.344], [10.108, 1.34, 9.842], [8.658, 5.287, 11.213], [3.594, 10.123, 8.192], [2.75, 7.057, 5.932], [8.998, 2.78, 11.715], [6.378, 4.389, 10.493], [6.798, 7.038, 10.421], [6.418, 1.572, 5.192], [9.166, 7.465, 5.337], [1.107, 8.936, 14.27], [3.431, 10.082, 6.585], [10.021, 4.987, 5.826], [7.791, 7.989, 6.052], [2.642, 0.963, 6.222], [6.151, 4.342, 5.218], [6.517, 0.387, 7.536], [5.384, 7.884, 10.658], [0.643, 9.27, 11.578], [4.337, 0.183, 9.524], [5.598, 3.969, 11.89], [9.66, 3.036, 7.747], [7.43, 5.56, 10.142], [9.029, 7.041, 8.498], [10.364, 6.546, 5.967], [6.956, 3.012, 5.761], [6.589, 1.735, 8.421], [8.534, 3.008, 5.364], [9.867, 3.431, 6.172], [0.512, 4.413, 12.384], [8.074, 9.924, 12.926], [7.341, 9.453, 5.498], [5.942, 6.952, 23.56], [8.335, 8.701, 21.553], [3.135, -0.048, 23.508], [9.4, 1.893, 15.793], [5.613, 1.702, 21.75], [9.752, -0.052, 22.039], [5.942, -0.048, 23.561], [3.085, 8.703, 21.551], [9.805, 9.11, 15.651], [4.302, 9.448, 19.254], [1.445, 4.264, 18.546], [2.3, 3.488, 16.752], [7.644, 6.797, 17.101], [7.086, 8.701, 23.138], [6.072, 8.574, 16.875], [8.526, 1.771, 19.419], [4.5, 6.952, 22.034], [8.942, 8.43, 17.492], [2.545, 8.333, 19.545], [9.025, 2.313, 17.548], [6.765, 2.446, 19.19], [5.613, 5.201, 21.748], [3.084, 1.703, 21.552], [0.693, -0.051, 23.564], [3.084, 5.205, 21.552], [3.864, 4.421, 17.606], [8.383, 3.453, 23.513], [8.523, 8.795, 19.452], [1.838, 5.199, 23.139], [5.942, 3.453, 23.562], [0.363, 8.7, 21.751], [2.89, 10.018, 16.253], [7.087, 5.201, 23.139], [1.838, 1.7, 23.139], [9.458, 5.631, 17.333], [7.087, 1.701, 23.139], [0.692, 3.45, 23.567], [3.133, 3.452, 23.507], [5.745, 3.289, 16.104], [4.278, 6.887, 19.8], [8.334, 1.703, 21.554], [3.134, 5.134, 19.39], [1.577, 6.582, 19.58], [3.134, 6.952, 23.51], [9.75, 6.95, 22.039], [4.501, 3.453, 22.035], [0.264, 0.334, 16.343], [9.605, 3.516, 19.903], [8.102, 0.13, 16.068], [0.16, 5.529, 15.647], [0.362, 5.2, 21.752], [4.215, 7.953, 14.715], [3.498, 7.602, 17.578], [6.741, 5.306, 18.023], [0.362, 1.7, 21.754], [5.716, 3.686, 18.168], [4.479, 3.742, 19.897], [1.348, 9.559, 18.602], [0.694, 6.95, 23.564], [1.839, 8.698, 23.138], [9.75, 3.449, 22.04], [6.97, 5.716, 15.393], [8.383, 6.952, 23.513], [8.384, -0.05, 23.511], [6.805, 7.67, 19.004], [10.308, 5.276, 19.216], [4.502, -0.047, 22.036], [2.563, 7.484, 15.72], [5.613, 8.703, 21.748], [9.536, -0.02, 19.934], [8.334, 5.204, 21.554], [0.564, 7.544, 16.177], [8.141, 2.98, 14.718], [4.06, 0.775, 15.756], [8.373, 7.772, 15.114], [3.366, 1.549, 12.587], [6.776, 3.998, 14.965], [1.468, 0.816, 13.012], [4.593, 0.279, 14.138], [4.777, 9.037, 13.49], [6.635, 9.488, 13.505], [7.835, 6.613, 13.472], [9.25, 10.314, 13.944], [2.274, 1.76, 17.81], [2.105, 6.14, 11.233], [6.757, -0.263, 17.1], [5.119, 8.088, 18.5], [1.689, 0.22, 17.389], [9.513, 7.026, 19.886], [7.342, -0.088, 18.731], [2.128, 5.51, 16.176], [8.081, 0.39, 11.619], [4.261, 6.914, 10.012], [5.36, 0.809, 16.901], [1.648, 6.21, 13.975], [3.232, 2.246, 15.268]]}, "run_times": ["melt and quench of 2 cells with the learned potential PET-MAD, 64 runs (168 atoms): 2,099 to 6,248 s each on 4 vCPUs (AMD EPYC, Intel Xeon).", "r²SCAN relaxation, 127 runs (168 atoms): 336 to 10,335 s each on 16 vCPUs (AMD EPYC, Intel Xeon).", "HSE06 single point, 4 runs (168 atoms): 605 to 1,280 s each on 16 vCPUs (AMD EPYC, Intel Xeon)."]}